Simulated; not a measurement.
{"formula": "ScMgPd", "space_group": "P-62m", "property": "plasma frequency and Fermi velocity", "method": {"name": "r²SCAN", "program": "The DFT code and BoltzTraP2 26.3.1", "known_error": "In our tests on 28 metals, its plasma frequencies missed the measured ones by 13% in the median and were mostly too high, most of all in the magnets Fe and FeSn, at 1.7 and 2.6 times the measured."}, "notes": ["BoltzTraP2 interpolated the bands from 273 irreducible k-points. The sums over the Fermi surface are at 300 K, without spin–orbit coupling. The plasma frequency is Drude's, unscreened. All electrons are taken to have one mean free path λ, which isn't calculated. Correlations that make electrons heavier are left out."], "caution": "The crystal's structure or ground state is in some doubt; see the notes after the results.", "values": {"plasma_frequency_eV": 3.16, "rms_fermi_velocity_1e5_m_per_s": 2.94, "resistivity_times_mean_free_path_1e-16_ohm_m2": 16.6, "lowest_plasma_frequency_eV": 2.46, "highest_plasma_frequency_eV": 4.23, "resistivity_times_mean_free_path_along_best_axis_1e-16_ohm_m2": 8.91, "resistivity_times_mean_free_path_along_worst_axis_1e-16_ohm_m2": 29.4}, "structure": {"cell": {"a": 7.189, "c": 3.854}, "sites": [["Sc", "3f", 0.41, 0, 0], ["Mg", "3g", 0.7474, 0, 0.5], ["Pd", "1a", 0, 0, 0], ["Pd", "2d", "1/3", "2/3", 0.5]], "relaxed_in": "r²SCAN", "starting_structure": "a calculated one from the Open Quantum Materials Database"}, "ground_state": {"method": "r²SCAN", "program": "dft", "energy_above_hull_meV_per_atom": 11, "magnetic_order": "none"}, "notes_on_the_results": {"notes": ["The plasma frequency is 2.46 eV in the ab plane and 4.23 along c, with a root mean square of 3.16. On their own k-mesh, these sums have 0.85 states per eV and atom at the Fermi level.", "The resistivity times λ is 29.4 × 10⁻¹⁶ Ω m² in the ab plane and 8.91 along c, with a harmonic mean of 16.6.", "The remaining notes are on the crystal's structure and ground state.", "Another structure of this formula, one built by analogy with a form of ScPdZn, in space group Cmcm, lies 10 meV per atom below the crystal."]}, "run_times": {"this_property": ["r²SCAN single point with band energies, 2 runs (9 atoms, 360 k-points): 42 s (bands at 56 k-points) and 53 s (bands at 108 k-points) on 4 vCPUs (Intel Xeon).", "r²SCAN single point with band energies, 3 runs (9 atoms, 360 k-points): from 15 s (bands at 273 k-points) to 31 s (bands at 320 k-points) on 16 vCPUs (Intel Xeon), summing to 75 s.", "BoltzTraP2, band interpolation and Boltzmann transport, 3 runs (9 atoms, 7 bands): from 6 s (56 irreducible k-points) to 6 s (273 irreducible k-points) on 4 vCPUs (AMD EPYC), summing to 18 s.", "Together these used 28 vCPU-minutes."]}}